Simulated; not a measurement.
{"formula": "SrMgPdGa", "space_group": "R3m", "property": "relaxed structure and formation energy", "method": {"name": "r²SCAN", "program": "dft", "known_error": "On alloys and other crystals with few anions or none in our tests, it missed measured formation enthalpies by 0.05 eV per atom and volumes by 1.5% on average. Its competing phases and elements may have used any of our builds. Put on one zero, their energies agreed within 0.13 meV per atom in nine of ten, but about one magnetic run in fifty ended in another state."}, "notes": ["A learned potential took the relaxation's first steps, and DFT finished it. No distortion of lower symmetry was looked for, except any that an order of spins or orbitals brings, so the crystal may be unstable against one.", "The hull is built from a list of measured and predicted phases of these elements, in the same method. Most of those were relaxed by a learned potential and then loosely by DFT, which in a few left the potential's cell as it was.", "In our tests the cohesive energies of 22 transition metals missed by 0.4 eV per atom on average, and a compound carries its elements' errors in proportion.", "The states at the Fermi level are averaged over about 0.1 eV.", "Our list of phases has no other structure of this formula, so none was compared."], "caution": "Some of these results are doubtful; see the notes after them.", "values": {"formation_energy_eV_per_atom": -0.54, "energy_above_hull_meV_per_atom": 70, "cohesive_energy_eV_per_atom": 3.15, "band_gap_eV": 0.0, "states_at_fermi_level_per_eV_per_atom": 0.43, "unenhanced_sommerfeld_coefficient_mJ_per_K2_per_mol_of_atoms": 1.02, "density_g_per_cm3": 4.82, "volume_Å3_per_atom": 24.8, "magnetic_order": "ferromagnetic", "kind_of_order_is_decided_in_this_method": true, "net_moment_μB_per_formula_unit": 0.19, "dimensions_of_bonding": 3, "is_polar": true, "nearest_neighbours_Å": {"Mg–Pd": 2.64, "Mg–Ga": 2.73, "Sr–Pd": 3.01}, "neighbours": {"Sr": "4 Pd (1 at 3.01 and 3 at 3.61 Å), 4 Ga (1 at 3.23 and 3 at 3.47 Å) and 3 Mg at 3.65 Å", "Mg": "3 Pd at 2.64 Å, 3 Ga at 2.73 Å and 3 Sr at 3.65 Å", "Pd": "3 Mg at 2.64 Å, 3 Ga at 2.75 Å and 4 Sr (1 at 3.01 and 3 at 3.61 Å)", "Ga": "3 Mg at 2.73 Å, 3 Pd at 2.75 Å and 4 Sr (1 at 3.23 and 3 at 3.47 Å)"}, "lowest_mixture_of_other_formulas": [{"formula": "MgPd", "space_group": "Pm-3m", "share_of_atoms": 0.5, "formation_energy_eV_per_atom": -0.717, "structure_is_from": "the Materials Project"}, {"formula": "Sr8Ga7", "space_group": "P2_13", "share_of_atoms": 0.417, "formation_energy_eV_per_atom": -0.481, "structure_is_from": "the Materials Project"}, {"formula": "SrGa2", "space_group": "P6/mmm", "share_of_atoms": 0.083, "formation_energy_eV_per_atom": -0.602, "structure_is_from": "the Materials Project"}], "energy_above_that_mixture_meV_per_atom": 70}, "structure": {"cell": {"a": 4.571, "c": 16.447}, "sites": [["Sr", "3a", 0, 0, 0], ["Mg", "3a", 0, 0, 0.4871], ["Pd", "3a", 0, 0, 0.8167], ["Ga", "3a", 0, 0, 0.1965]], "relaxed_in": "r²SCAN", "before_relaxation": {"source": "a calculated one from the Alexandria database", "space_group": "R3m", "cell": {"a": 4.596, "c": 16.481}, "sites": [["Sr", "3a", 0, 0, 0], ["Mg", "3a", 0, 0, 0.4838], ["Pd", "3a", 0, 0, 0.8146], ["Ga", "3a", 0, 0, 0.1992]]}}, "notes_on_the_results": {"notes": ["The formation energy is relative to fcc Sr (ferromagnetic in r²SCAN, unlike the real metal; the moments lower that metal by about 8 meV per Sr atom), hcp Mg, fcc Pd (ferromagnetic in r²SCAN, unlike the real metal; the moments lower that metal by about 10 meV per Pd atom) and α-Ga.", "DFT often gives a metal weak moments that the real one lacks, so this one's may not be real."]}, "run_times": {"relaxation_and_ground_state": ["The learned potential PET-MAD, first guess at the structure, which DFT may not use (4 atoms): 11 s on 4 vCPUs (Intel Xeon).", "r²SCAN single point, 7 runs: from 5 s (4 atoms, 320 k-points, light settings) to 91 s (8 atoms, 160 k-points, spin-polarised, light settings) on 4 vCPUs, summing to 2.7 min.", "r²SCAN single point (8 atoms, 200 k-points, spin-polarised, light settings): 25 s on 16 vCPUs (AMD EPYC).", "r²SCAN relaxation (4 atoms, 448 k-points, spin-polarised, 5 steps): 25 s on 4 vCPUs (Intel Xeon).", "r²SCAN relaxation, 2 runs (4 atoms, 2,560 k-points): 24 s (spin-polarised, 5 steps) and 27 s (6 steps) on 16 vCPUs (AMD EPYC).", "r²SCAN single point with band energies (4 atoms, 2,560 k-points, bands at 278 k-points, spin-polarised): 17 s on 16 vCPUs (AMD EPYC).", "Together these used 38 vCPU-minutes."]}}